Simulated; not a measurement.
{"subject": "Segregation of Si in place of Sc to the Σ5 (210)[001] symmetric tilt boundary of Al3Sc (L12)", "series": ["Guests in place of Sc at the Σ5 (210)[001] symmetric tilt boundary of Al3Sc (L12), in which the guest changes", "Si in place of Sc at the grain boundaries of Al3Sc (L12), in which the boundary changes"], "method": "Plane-wave PAW r²SCAN, at a cutoff of 330 eV, with no spin–orbit coupling, zero-point energy or entropy. The periodic cell has 168 sites and one guest for every 1.12 nm² of the boundary, 9.1 Å from its images. Its size is fixed, and its second boundary, whose atoms are held, is 13.2 Å away. The learned potential PET-MAD proposed forms at the boundary from 23 starts. r²SCAN relaxed 3 of those forms, mostly the likeliest to be lowest. The perfect crystal, in a cell of 108 sites, was searched likewise. Throughout, the perfect crystal included, the guest replaces one Sc atom. It may prefer another sort of site, which isn't compared here. A guest beside a vacancy wasn't tried, and a large one may lie lower there. Relaxations ran to 0.015 eV/Å, looser than the program's default, on 3 k-points with a Gaussian smearing of 0.25 eV. Each energy is a single point on 18 k-points, at a smearing of 0.15 eV, with a search for lower electronic states, extrapolated to no smearing. In those the program solves a few k-points and interpolates to the rest, which isn't its default, and the search's trials take a coarser mesh. The other cells' meshes are about as dense. The other methods are such single points on r²SCAN's lowest structures, scaled to their own volume of Al3Sc: PBEsol (300 eV, lengths × 0.9961) and RPBE (300 eV, lengths × 1.0128). Neighbours are an element's atoms up to 1.25 times as far as its nearest. A Bader charge is left out where the program warned that the basins are ill-defined. A segregation energy is a form's energy less that of the guest's lowest form in the perfect crystal, so a negative one means that the boundary binds it. Whether the guest would dissolve or precipitate isn't tested.", "known_errors": "In our tests on 6 cases in conducting compounds, twice the area moved the lowest segregation energy by 0.03 eV on average (3% of the mean size, and at most 0.05 eV), and the change in the work of separation by 0.02 eV on average (2% of the mean size, and at most 0.03 eV). Harder searches on other potentials found a form over 0.05 eV lower, in the bulk or at the boundary, in 1 of 20 random cases, and on the faces in 1 of 20. The wider cells were of NiAl, RuAl and TiN, the searches were in those, ZrN and TaN, and neither had a silicide or an antisite.", "lab_check": "Too few measurements could be compared to pass or fail our segregation energies in conducting compounds. Against the only one, a loosely measured free energy in NiAl, r²SCAN bound the guest too strongly, by 438% of the measured size.", "clean_boundary": {"method": "r²SCAN", "crystal": "L12", "sigma": 5, "disorientation_deg": 36.87, "energy_J_m2": 0.9, "excess_volume_A": 0.41, "work_of_separation_J_m2": 2.28, "roomiest_hole_radius_A": 2.34, "roomiest_hole_radius_in_the_bulk_A": 2.04, "repeat_in_coincidence_cells": 1, "found_by": "A search of 1,721 trials on interatomic potentials, ranked by the learned PET-MAD, varied the grains' slide, the boundary's number of atoms and its repeat, at the crystal's composition. r²SCAN relaxed the lowest candidates, and this is the lowest of those that ended soundly, or the simplest that ties with it. Another form lies within 3% of its energy."}, "in_the_perfect_crystal": [{"form": "in place of Sc", "r²SCAN": {"site_without_the_guest": {"neighbours": "12 Al at a mean 2.89 Å", "Voronoi_volume_A3": 17.1}, "guest_to_neighbours_A": {"Al": [2.81, 2.81, 2.82, 2.82, 2.82, 2.82, 2.82, 2.83, 2.83, 2.83, 2.83, 2.83]}, "guest_Voronoi_volume_A3": 15.9, "largest_move_of_the_host_A": 0.07, "guest_Bader_charge_e": -1.08}}], "at_the_boundary": [{"form": "off its site, 1.1 Å from the plane, with one Sc site (the tightest) left empty 2.0 Å away", "such_places_per_nm2": 5.36, "r²SCAN": {"site_without_the_guest": {"neighbours": "11 Al at a mean 2.89 Å", "Voronoi_volume_A3": 18.4}, "guest_off_that_site_A": 1.97, "guest_to_neighbours_A": {"Al": [2.57, 2.57, 2.58, 2.58, 2.6, 2.6], "Sc": [2.77, 2.78]}, "guest_Voronoi_volume_A3": 16.6, "largest_move_of_the_host_A": 0.16, "segregation_energy_eV": -1.31}}, {"form": "off its site, 0.5 Å from the plane, with one Sc site (the roomiest) left empty 2.2 Å away", "such_places_per_nm2": 5.36, "r²SCAN": {"site_without_the_guest": {"neighbours": "13 Al at a mean 3.08 Å and 7 Sc at a mean 4.34 Å", "Voronoi_volume_A3": 20.7}, "guest_off_that_site_A": 2.23, "guest_to_neighbours_A": {"Al": [2.53, 2.53, 2.64, 2.64, 2.66, 2.89, 2.89], "Sc": [2.66, 2.82]}, "guest_Voronoi_volume_A3": 17.5, "largest_move_of_the_host_A": 0.32, "segregation_energy_eV": -1.04}}], "lowest_form": {"segregation_energy_eV": {"r²SCAN": -1.31, "PBEsol": -1.07, "RPBE": -1.05}, "agreement": "The methods agree on the sign. In r²SCAN, PBEsol and RPBE the boundary binds the guest. They span 0.26 eV, or 20% of the largest."}, "cohesion": {"method": "The cell is parted at the weakest cut that was found for the clean boundary (others may be as weak) by 13 Å of vacuum, with a dipole correction, and relaxed. The change in the work of separation is the guest's energy on the faces less that in its lowest form at the boundary (Rice and Wang's measure), so a positive one strengthens it and a negative one embrittles it. This is ideal brittle parting, with no plasticity, and it matters only as far as the guest gathers there. r²SCAN relaxed 4 of the potential's forms on the faces.", "lab_check": "Too few measurements could be compared to pass or fail our changes to cohesion in conducting compounds. r²SCAN had the right sign for 0 of 2 guests that mechanical tests find to strengthen NiAl's boundaries, or for 2 of 2 with the guest left where the cut finds it. No other compound was checked.", "doubts": ["Some of these results are doubtful; see the notes after them."], "with_the_guest_in_its_lowest_form_on_or_just_under_either_face": {"form": "in place of Sc, 0.3 Å beneath the outermost plane of a face that ends in Al, though open to the vacuum", "r²SCAN": {"site_without_the_guest": {"neighbours": "8 Al at a mean 2.91 Å"}, "guest_off_that_site_A": 1.46, "guest_to_neighbours_A": {"Al": [2.54, 2.55, 2.61, 2.64, 2.67], "Sc": [2.8]}, "largest_move_of_the_host_A": 1.57, "guest_Bader_charge_e": -2.17, "change_in_work_function_eV": -0.02, "segregation_energy_eV": -1.77}, "change_in_work_of_separation_eV_per_guest": {"r²SCAN": -0.46, "PBEsol": -0.29, "RPBE": -0.39}, "at_this_coverage": {"r²SCAN": {"J_m2": -0.07, "percent_of_the_clean_work": -2.9}}, "agreement": "The methods agree on the sign. In r²SCAN, PBEsol and RPBE it lowers the work of separation of the boundary. They span 0.17 eV, or 37% of the largest."}, "with_the_guest_left_where_that_cut_finds_it": {"form": "0.4 Å beneath the outermost plane of a face that ends in Al, though open to the vacuum, with one Sc site left empty 2.5 Å away", "r²SCAN": {"site_without_the_guest": {"neighbours": "11 Al at a mean 2.88 Å", "Voronoi_volume_A3": 18.4}, "guest_off_that_site_A": 2.53, "guest_to_neighbours_A": {"Al": [2.6, 2.61, 2.61, 2.61], "Sc": [2.74]}, "largest_move_of_the_host_A": 0.29, "guest_Bader_charge_e": -1.76, "change_in_work_function_eV": 0.18, "segregation_energy_eV": -1.59}, "change_in_work_of_separation_eV_per_guest": {"r²SCAN": -0.28, "PBEsol": -0.15, "RPBE": -0.26}, "at_this_coverage": {"r²SCAN": {"J_m2": -0.04, "percent_of_the_clean_work": -1.8}}, "agreement": "The methods agree on the sign. In r²SCAN, PBEsol and RPBE it lowers the work of this parting, which isn't the easiest. They span 0.13 eV, or 46% of the largest."}, "notes_on_the_results": {"doubts": ["A form that counts on the faces moves three or more of the host's atoms by over 0.6 Å in this narrow cell, so its energy may depend on the coverage. "]}}, "structure": {"about": "The lowest form at the boundary, relaxed in r²SCAN, in Å, from the guest outwards. The boundary is normal to z.", "cell": [[12.26, 0.0, 0.0], [0.0, 9.138, 0.0], [0.0, 0.0, 26.415]], "atoms": "Si 0.00 0.00 0.00; Al -2.02 -1.10 -1.14; Al 2.02 -1.10 -1.13; Al -1.95 1.68 -0.23; Al 1.95 1.68 -0.23; Al 2.15 -0.34 1.42; Al -2.15 -0.34 1.42; Sc 0.00 -2.75 0.25; Sc 0.00 1.88 2.04; Al 0.00 -1.08 3.07; Al 0.00 -1.96 -2.74; Al 0.00 3.52 -0.86; Al 2.00 -0.13 -3.64; Al -2.00 -0.13 -3.64; Al -2.05 -2.83 2.40; Al 2.06 -2.83 2.40; Al -1.99 2.54 -2.75; Al 1.99 2.55 -2.75; Sc -4.10 0.75 -1.83; Sc 4.10 0.75 -1.83; Al -2.04 0.74 4.01; Al 2.04 0.74 4.01; Al -2.01 -3.80 -1.73; Al 2.01 -3.81 -1.73; Al 2.00 4.17 0.92; Al -2.00 4.17 0.92; Al 0.00 1.64 -4.51; Sc -4.07 1.88 1.99; Sc 4.07 1.88 1.99; Sc -4.06 -2.75 0.25; Sc 4.06 -2.75 0.25; Al -2.04 3.42 3.40; Al 2.05 3.42 3.40; Al -4.11 -1.07 3.10; Al 4.12 -1.07 3.10; Al -4.09 -2.01 -2.69; Al 4.10 -2.01 -2.69; Al -4.07 3.49 -0.79; Al 4.07 3.49 -0.79; Sc 0.00 -1.08 -5.49; Al 0.00 2.55 4.99; Sc 0.00 -3.83 4.11; Sc 0.00 4.40 -3.64; Al -2.03 -2.90 -4.52; Al 2.04 -2.90 -4.52; Al -2.04 -2.00 5.02; Al 2.04 -2.00 5.02; Sc 0.00 -0.19 5.90; Al -6.13 -0.32 1.35; Al -4.08 1.66 -4.55; Al 4.08 1.66 -4.55; Al 6.13 -1.18 -1.10; Al -6.13 1.78 -0.12; Al -2.03 0.75 -6.41; Al 2.04 0.75 -6.41; Al -2.03 3.49 -5.46; Al 2.03 3.49 -5.46; Sc -4.09 -1.08 -5.46; Sc 4.09 -1.08 -5.46; Al -4.09 2.55 4.97; Al 4.09 2.55 4.97; Sc -4.09 -3.82 4.12; Sc 4.09 -3.82 4.12; Sc -4.07 4.40 -3.59; Sc 4.07 4.40 -3.59; Al -6.13 -0.16 -3.67; Al -6.13 -2.81 2.39; Sc -4.08 -0.18 5.89; Sc 4.08 -0.18 5.89; Al -6.13 2.59 -2.74; Al -2.04 1.66 6.80; Al 2.04 1.66 6.80; Al -6.13 0.76 4.01; Al 0.00 -3.83 -6.37; Al -6.13 -3.84 -1.72; Al 0.00 -2.91 6.85; Al 6.13 4.24 0.92; Al -2.04 4.42 5.96; Al 2.04 4.42 5.96; Sc 0.00 2.59 -7.33; Al -6.13 3.42 3.39; Al -2.05 -2.01 -7.26; Al 2.05 -2.01 -7.26; Al -2.04 -1.09 7.75; Al 2.04 -1.09 7.75; Al -6.13 -2.92 -4.49; Al -6.13 -1.99 5.02; Al 0.00 -0.14 -8.24; Al -4.09 -3.83 -6.36; Al 4.09 -3.83 -6.35; Al -4.08 -2.91 6.85; Al 4.09 -2.91 6.85; Sc 0.00 3.48 7.76; Al 0.00 0.74 8.65; Sc 4.08 2.58 -7.31; Sc -4.08 2.58 -7.31; Al -6.13 0.76 -6.41; Al -6.13 3.49 -5.45; Al -4.08 -0.14 -8.23; Al 4.09 -0.14 -8.23; Al -6.13 1.66 6.79; Sc -4.09 3.49 7.75; Sc 4.09 3.49 7.75; Al 2.05 4.40 -8.18; Al -2.04 4.40 -8.18; Sc 0.00 -2.91 -9.09; Al -2.04 1.66 -9.20; Al 2.05 1.66 -9.20; Al -4.09 0.74 8.65; Al 4.09 0.74 8.65; Al -6.13 4.41 5.95; Al -6.13 -2.01 -7.25; Al -2.04 -3.82 8.71; Al 2.04 -3.82 8.70; Sc 0.00 -1.99 9.61; Al -6.13 -1.08 7.75; Al -2.04 -1.01 -9.81; Al 2.05 -1.01 -9.81; Al -2.04 2.56 9.54; Al 2.05 2.56 9.54; Sc -4.09 -2.91 -9.09; Sc 4.09 -2.91 -9.09; Sc -4.09 -1.98 9.61; Sc 4.09 -1.98 9.61; Al 2.04 -0.17 10.47; Al -2.04 -0.17 10.47; Al 0.00 3.47 -10.13; Al -6.13 4.40 -8.17; Al -6.13 1.66 -9.20; Sc 0.00 0.54 -11.19; Al -6.13 -3.82 8.70; Al 0.00 4.42 10.53; Al -4.08 3.47 -10.13; Al 4.09 3.47 -10.13; Sc 0.00 1.65 11.38; Al -6.13 -1.02 -9.81; Al -6.13 2.56 9.54; Al -2.04 -3.92 -10.80; Al 2.05 -3.92 -10.80; Sc -4.08 0.54 -11.19; Sc 4.09 0.54 -11.19; Al 2.04 -2.91 11.49; Al -2.04 -2.91 11.49; Al -4.08 4.42 10.52; Al 4.09 4.42 10.52; Al 6.13 -0.17 10.47; Sc -4.09 1.65 11.38; Sc 4.09 1.65 11.38; Al -2.04 2.74 -11.85; Al 2.05 2.74 -11.85; Al 0.00 -1.10 12.42; Al -2.04 -1.83 -12.28; Al 2.05 -1.83 -12.28; Al -2.04 3.55 12.10; Al 2.04 3.55 12.10; Al -6.13 -3.92 -10.80; Al -4.08 -1.10 12.42; Al 4.09 -1.10 12.42; Al -2.04 0.64 13.09; Al 2.05 0.64 13.09; Al 6.13 -2.91 11.49; Sc 0.00 -4.03 -12.93; Al -6.13 2.74 -11.85; Al -6.13 -1.83 -12.28; Al -6.13 3.55 12.10; Sc -4.08 -4.03 -12.93; Sc 4.09 -4.03 -12.93; Al -6.13 0.64 13.09"}, "run_times": ["relaxations with the learned potential PET-MAD, which propose the guest's sites, 3 runs (108 to 168 atoms): 119 to 539 s each on 16 vCPUs (AMD EPYC).", "r²SCAN relaxation, 15 runs (108 to 168 atoms): 29 to 541 s each on 8 vCPUs (AMD EPYC).", "r²SCAN single point, with a search for lower electronic states, in the DFT code, 2 runs (108 atoms): 216 to 232 s each on 8 vCPUs (AMD EPYC).", "PBEsol stresses of the perfect crystal, for its lattice, in the DFT code (4 atoms): 5 s on 16 vCPUs (AMD EPYC).", "PBEsol single point, with a search for lower electronic states, in the DFT code, 2 runs (108 atoms): 80 to 84 s each on 8 vCPUs (AMD EPYC).", "RPBE stresses of the perfect crystal, for its lattice, in the DFT code (4 atoms): 5 s on 16 vCPUs (AMD EPYC).", "RPBE single point, with a search for lower electronic states, in the DFT code, 2 runs (108 atoms): 70 to 97 s each on 8 vCPUs (AMD EPYC).", "r²SCAN single point, with a search for lower electronic states, in the DFT code, 5 runs (168 atoms): 23 to 36 s each on one H200.", "PBEsol single point, with a search for lower electronic states, in the DFT code, 3 runs (168 atoms): 18 to 20 s each on one H200.", "RPBE single point, with a search for lower electronic states, in the DFT code, 4 runs (168 atoms): 20 to 27 s each on one H200.", "RPBE single point, with a search for lower electronic states, in the DFT code (168 atoms): 19 s on one H100.", "r²SCAN single point, with a search for lower electronic states, in the DFT code, 2 runs (168 atoms): 33 to 35 s each on one H100.", "PBEsol single point, with a search for lower electronic states, in the DFT code, 2 runs (168 atoms): 23 to 25 s each on one H100."]}